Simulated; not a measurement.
{"title": "HCl replacing H on (*Si)(*SiH)₂SiH, on Si(110), with one H on each top Si atom", "sort": "exchange of an end group", "process": "chemical etching, by neutral molecules or atoms in a vacuum, with no ions, light or solvent", "equation": "(*Si)(*SiH)₂SiH + HCl(g) → (*Si)(*SiH)₂SiCl + H₂(g)", "notation": "A star marks an atom that is bound to the rest of the solid, a dot a dangling bond, and (g) one molecule or atom in the gas.", "surface": "Si(110), with one H on each top Si atom.", "molecules": ["HCl, hydrogen chloride"], "series": [{"series": "A molecule breaks one of a surface atom's bonds (the proton's relay: none; the surface: Si(110), with one H on each top Si atom; the site: 1; the bond: to H; the atom's end groups: H; the atom's bonds to the solid: 3)", "what_changes": "the etchant", "here": "HCl"}, {"series": "A molecule breaks one of a surface atom's bonds (the etchant: HCl; the proton's relay: none; the atom's end groups: H; the atom's bonds to the solid: 3; the kind of bond: an end group's)", "what_changes": "the surface and its site", "here": "Si(110), with one H on each top Si atom; site 1; (*Si)(*SiH)₂SiH; bond to H"}], "method": {"slab": "The slab was cut from the bulk crystal, with 5 atomic layers and an H-capped back. The lowest layer and its H are held. For this record DFT relaxed all but the 24 held atoms of the slab's 84 (Si₆₀H₂₄), in a periodic cell of 11.53 by 10.87 Å at 90° (1.25 nm²) that is 25 Å high. The cell's sides and the held atoms' places were set beforehand, with our DFT code, another plane-wave PAW code.", "dft": "Plane-wave PAW DFT in VASP 6.6.1, with a cutoff of 500 eV, a 2×2 mesh of k-points shifted from Γ by 0.5 and 0.5 of a step, Gaussian smearing of 0.01 eV and a dipole correction. Each gas is one molecule in a box, at the same cutoff. The PAW datasets are VASP's Cl_h, H_GW and Si, whose projectors are applied in real space on slabs. Structures were converged on r²SCAN+rVV10's own forces, to 0.03 eV/Å unless a doubt says otherwise, by our optimiser, in which a learned potential only chooses the next point. Each energy is then a single point from a fresh start, with its total moment held at a whole number. Where a closed shell on a slab had orbitals that polarise easily, or a narrow gap, a start with opposed moments was tried too, and a triplet if that won, if the gap was narrow or, in r²SCAN+rVV10, if one atom had filled and empty levels close together. A molecule with a small gap was tried at other total moments. Other methods began from r²SCAN+rVV10's moments, and on a slab kept an open shell's total. The lowest state is given, and that search can miss a lower one. The values in HSE06-D3(BJ), rev-vdW-DF2 and RPBE are such single points on r²SCAN+rVV10's structures, and not those methods' own minima or saddles. RPBE has no dispersion term, so can put a state that dispersion binds, as it does a large adsorbed molecule, far too high. Short launches in RPBE start each run, seed its spins, and print the charges of r²SCAN+rVV10's orbitals, which they then hold still. Their energies and forces, of which VASP can warn, aren't used. HSE06's exact exchange is on VASP's coarser grid (PRECFOCK = Fast), which by an estimate puts about 1% of such cases off by 0.02 to 0.05 eV, or over 10% of a small value.", "search": "Paths were searched with the potential PET-MAD (PET-MAD-S 1.6, learned from r²SCAN without spin), with D3(BJ) added. From 1 choice of reacting atoms it relaxed 123 poses with the bonds half made, tried to climb from 17 of them to saddles, and drove the bonds from 10 other starts, and found 27 paths, repeats included. 2 of the lowest paths were then tried in DFT. The record gives one that runs downhill from the gas if there is one, and otherwise the lowest, preferring those without side reactions. Each saddle has a negative curvature in DFT, and was followed down on both sides. A lower path, or another reaction altogether, may exist. Any barrier between the gas and the path's start wasn't searched for in DFT. Beside those counts, a second search from 34 new starts, with another learned potential, offered DFT one further path. The lowest product was also sought by a second search, from new starts.", "clusters": "A value “on a cluster” is the slab's in HSE06-D3(BJ), plus the named method's less HSE06-D3(BJ)'s on H11ClSi4, which is cut from each structure around the reacting atoms, with H on its 7 cut bonds. A gas is its own cluster. Those runs are PySCF's, all-electron and scalar-relativistic (X2C), with density fitting and no counterpoise correction. The functionals are in x2c-TZVPPall with added diffuse functions, and the VV10 and rVV10 terms are evaluated on densities that were converged without them. CCSD(T) is on restricted Hartree–Fock orbitals in x2c-TZVPPall, with a frozen core, and without the empty natural orbitals that MP2 and HSE06 hardly fill. MP2 adds those orbitals and the step to x2c-QZVPPall with diffuse functions, without extrapolating. Whatever the cluster leaves out, such as most of a molecule's binding by dispersion, stays the hybrid's. As a test of the cut, the change from r²SCAN+rVV10 to HSE06-D3(BJ) in the barrier differs by 0.00 eV between cluster and slab, or 0% of that value. In six steps of deposition, ωB97M-V's values on a cluster lay a mean 0.07 eV (6%) from its values on the whole slab in our DFT code, mostly binding more, and 0.19 eV (25%) for one adsorption.", "zero_point_terms": "They are harmonic, from the vibrations of 9 atoms at and around the reacting bonds, with all the others held. DFT's are from central differences of 0.03 Å, which soften the turning of an X–H, so that a free H₂'s or HF's reads up to about 200i cm⁻¹. "}, "known_errors": ["Where 17 saddles from the same search were set against experiments, mostly for small molecules on silicon and metals, r²SCAN+rVV10's energy from the gas was off by 0.38 eV on average (70% of their mean size), and too low in 16. Against seven measured activation energies of eliminations from silanes, halodisilanes and germanes in the gas, r²SCAN+rVV10 with zero-point terms was off by 0.18 eV on average (8%), and missed our mark on the changes between like reactions (0.28 eV off, or about 100% of their mean size). On those molecules ωB97M-V (7%) and CCSD(T) (5%) met our marks. The highest step of one atom's removal didn't predict the measured activation energies of eight whole etches of Si and SiO₂, and missed our mark. Three of those, all by halogens or their atoms, had a stage for which no path to a stable product was found, and the other five were off by 0.8 eV on average (about 80%). These checks, and any counts of repeated searches, are from calculations in our DFT code, another code. The quickest 26 of 28 steps that were searched afresh in both codes had the same sort of outcome, though in one a search found only a part of the path. Their r²SCAN+rVV10 barriers and other energies differed by a mean 0.018 eV (under 2%), and by at most 0.05 eV but for two reaction energies (0.13 and 0.28 eV), whose searches probably found different products. The other 2 weren't compared.", "In a random 44 steps with a whole barrier, a harder search from another seed moved that by a mean 0.04 eV (3%), and lowered no highest saddle by over 0.05 eV, but in two it found only a barrier 0.3 or 0.5 eV (5 or 48%) higher. Of eight with a partial or stray path, it lowered one by 1.05 eV (75% of those barriers' mean). Of 11 with no barrier, it gave a saddle in one. ", "Energies are electronic ones, extrapolated to no smearing, with no zero-point, thermal or entropy terms and no spin–orbit coupling. They hold for this slab and coverage, and the slab's size wasn't varied for this case."], "reacting_bonds": {"mechanism_searched": "The reacting Si atom gains Cl, and the H atom from which it parts gains H.", "site_and_mechanism": "directly", "bonds_to_form": ["Si49–Cl85", "H73–H86"], "bonds_to_break": ["Cl85–H86", "Si49–H73"]}, "outcome": "One saddle was found on the path.", "values": [{"quantity": "barrier", "definition": "The energy of the saddle less that of the path's start.", "eV": {"r²SCAN+rVV10": 1.36, "CCSD(T) on a cluster": 1.66, "HSE06-D3(BJ)": 1.43, "rev-vdW-DF2": 1.26, "RPBE": 1.49, "ωB97M-V on a cluster": 1.55}, "agreement": "The slab's 3 methods with dispersion span 0.17 eV, or 12% of r²SCAN+rVV10's value.", "zero_point_term_to_add_eV": {"r²SCAN+rVV10": -0.02}}, {"quantity": "saddle's energy from the gas", "definition": "The energy of the saddle less that of the reactants apart. It's negative where the saddle lies below the gas's level.", "eV": {"r²SCAN+rVV10": 1.23, "CCSD(T) on a cluster": 1.54, "HSE06-D3(BJ)": 1.27, "rev-vdW-DF2": 1.12, "RPBE": 1.52, "ωB97M-V on a cluster": 1.42}, "agreement": "The slab's 3 methods with dispersion agree on the sign, and span 0.15 eV, or 12% of r²SCAN+rVV10's value. RPBE, without dispersion, has the same sign as r²SCAN+rVV10.", "zero_point_term_to_add_eV": {"r²SCAN+rVV10": 0.0}}, {"quantity": "reverse barrier", "definition": "The energy of the saddle less that of the path's end.", "eV": null, "withheld_because": ["At the path's end what leaves is wedged in the surface, and its way out wasn't calculated."]}, {"quantity": "largest rise", "definition": "Each method's own largest rise from one state to a later one, between the reactants and the products, among the states that it calculated. In r²SCAN+rVV10 it's from the path's start to the saddle.", "eV": {"r²SCAN+rVV10": 1.36, "CCSD(T) on a cluster": 1.66, "HSE06-D3(BJ)": 1.43, "rev-vdW-DF2": 1.26, "RPBE": 1.52, "ωB97M-V on a cluster": 1.55}, "agreement": "The slab's 3 methods with dispersion span 0.17 eV, or 12% of r²SCAN+rVV10's value.", "zero_point_term_to_add_eV": {"r²SCAN+rVV10": -0.02}}, {"quantity": "adsorption energy", "definition": "The energy of the path's start less that of the reactants apart. It's negative where the gas binds, before it reacts. Only places near the reacting sites were searched.", "eV": {"r²SCAN+rVV10": -0.13, "CCSD(T) on a cluster": -0.12, "HSE06-D3(BJ)": -0.16, "rev-vdW-DF2": -0.14, "RPBE": 0.03, "ωB97M-V on a cluster": -0.12}, "agreement": "The slab's 3 methods with dispersion agree on the sign, and span 0.03 eV, or 23% of r²SCAN+rVV10's value.", "zero_point_term_to_add_eV": {"r²SCAN+rVV10": 0.02}}, {"quantity": "reaction energy", "definition": "The energy of the products apart less that of the reactants apart. It's negative where the step releases energy. The surface after was relaxed from this path's end, and may not be in its lowest form.", "eV": {"r²SCAN+rVV10": -0.82, "CCSD(T) on a cluster": -0.78, "HSE06-D3(BJ)": -0.8, "rev-vdW-DF2": -0.85, "RPBE": -0.54, "ωB97M-V on a cluster": -0.81}, "agreement": "The slab's 3 methods with dispersion agree on the sign, and span 0.05 eV, or 6% of r²SCAN+rVV10's value. RPBE, without dispersion, has the same sign as r²SCAN+rVV10.", "zero_point_term_to_add_eV": {"r²SCAN+rVV10": -0.08}}, {"quantity": "reaction energy before anything leaves", "definition": "The energy of the path's end less that of the reactants apart.", "eV": null, "withheld_because": ["At the path's end what leaves is wedged in the surface, and its way out wasn't calculated."]}, {"quantity": "desorption energy of what leaves", "definition": "The energy of the products apart less that of the path's end. It includes the surface's relaxation afterwards, and no barrier to it was searched for.", "eV": null, "withheld_because": ["At the path's end what leaves is wedged in the surface, and its way out wasn't calculated."]}], "rate_constants": {"about": "log₁₀ of rates in s⁻¹ over one saddle at one site, by harmonic transition-state theory. Each takes its method's energies, and r²SCAN+rVV10's quantum vibrations of the atoms that the zero-point terms cover, with those under 50 cm⁻¹ raised to that. The spread is that of the methods with dispersion. It isn't the whole error, since tunnelling, other paths, anharmonic motion and the other atoms' entropy are left out. None is given where a barrier is too low for the theory, or from a molecule that the method binds by under 3kT. They haven't been checked against measurements, and aren't rates of growth or etching.", "tables": [{"of": "From the gas over the saddle. It's for a free site and an ideal gas at 1 Torr, and holds while adsorbed molecules mostly desorb again. None is given where they would mostly fill the site.", "rates": [{"celsius": 25, "log10_per_second": {"r²SCAN+rVV10": -17.5, "CCSD(T) on a cluster": -22.7, "HSE06-D3(BJ)": -18.2, "rev-vdW-DF2": -15.7, "RPBE": -22.4, "ωB97M-V on a cluster": -20.7}, "spread_in_decades": 7.0}, {"celsius": 250, "log10_per_second": {"r²SCAN+rVV10": -8.5, "CCSD(T) on a cluster": -11.5, "HSE06-D3(BJ)": -8.9, "rev-vdW-DF2": -7.4, "RPBE": -11.3, "ωB97M-V on a cluster": -10.3}, "spread_in_decades": 4.1}, {"celsius": 600, "log10_per_second": {"r²SCAN+rVV10": -3.6, "CCSD(T) on a cluster": -5.3, "HSE06-D3(BJ)": -3.8, "rev-vdW-DF2": -2.9, "RPBE": -5.2, "ωB97M-V on a cluster": -4.7}, "spread_in_decades": 2.4}]}, {"of": "From the path's start over the saddle. The molecule can desorb instead, so this doesn't rank gases by how readily they react.", "rates": [{"celsius": 25, "log10_per_second": {"r²SCAN+rVV10": -10.6, "CCSD(T) on a cluster": -15.6, "HSE06-D3(BJ)": -11.8, "rev-vdW-DF2": -8.9, "RPBE": null, "ωB97M-V on a cluster": -13.7}, "spread_in_decades": 6.7}, {"celsius": 250, "log10_per_second": {"r²SCAN+rVV10": null, "CCSD(T) on a cluster": null, "HSE06-D3(BJ)": -1.6, "rev-vdW-DF2": null, "RPBE": null, "ωB97M-V on a cluster": null}}]}]}, "notes": ["A separate search over sites and conformers found no product of this equation alone that lies more than 0.05 eV below this path's."], "states": {"about": "All of these are r²SCAN+rVV10's, unless a key names another method. An atom's number is its place in the cell, and a bonded neighbour is any atom within about 1.3 times the sum of the covalent radii, which at a saddle can be a mere contact. Energies count from the surface before the step, with any arriving gas far away. An imaginary wavenumber is from DFT's curvature along a direction that the optimiser's model gave, so its size is roughly a lower limit. Stiff vibrations are the harmonic ones above 1300 cm⁻¹, of the atoms around the reacting bonds alone. A slab's gap and edges are those of the whole thin slab at its k-points, surface states and underside included, so they aren't the material's own. Those points omit Γ, so they can overstate even the slab's gap, and serve only to compare states. Where a molecule has no bound empty level, its LUMO is a state of its box. The dipole is the whole cell's, and is positive where its positive end is on top. Bader's charges are left out where their basins were doubtful, and on a slab with covalent bonds between like atoms, where their signs can mislead. Hirshfeld's are on another scale, and are usually several times smaller. ", "in_order": [{"state": "the surface before the step", "is": "a minimum", "lengths_Å": {"Si49–H73": 1.49}, "stiff_vibrations_per_cm": [2145, 2145, 2150], "bonded_neighbours_Å": {"Si49": "H73 1.49, Si56 2.34, Si58 2.34, Si46 2.35", "H73": "Si49 1.49"}, "hirshfeld_charges_e": {"Si49": 0.07, "H73": -0.07}, "gap_eV": {"r²SCAN+rVV10": 2.07, "HSE06-D3(BJ)": 2.51}, "band_edges_from_the_vacuum_eV": {"r²SCAN+rVV10": {"highest_filled": -5.31, "lowest_empty": -3.23}, "HSE06-D3(BJ)": {"highest_filled": -5.54, "lowest_empty": -3.03}}, "dipole_e_Å": 0.0}, {"state": "the arriving gas", "is": "a molecule of HCl", "lengths_Å": {"Cl85–H86": 1.28}, "stiff_vibrations_per_cm": [2979], "bonded_neighbours_Å": {"Cl85": "H86 1.28", "H86": "Cl85 1.28"}, "hirshfeld_charges_e": {"Cl85": -0.11, "H86": 0.11}, "homo_lumo_gap_eV": {"r²SCAN+rVV10": 7.79, "HSE06-D3(BJ)": 8.3}}, {"state": "the path's start", "is": "a minimum", "energy_eV": -0.13, "lengths_Å": {"Si49–Cl85": 3.99, "H73–H86": 1.93, "Cl85–H86": 1.28, "Si49–H73": 1.5}, "stiff_vibrations_per_cm": [2090, 2155, 2157, 2852], "bonded_neighbours_Å": {"Si49": "H73 1.50, Si58 2.34, Si56 2.34, Si46 2.35", "H73": "Si49 1.50", "Cl85": "H86 1.28", "H86": "Cl85 1.28"}, "hirshfeld_charges_e": {"Si49": 0.06, "H73": -0.07, "Cl85": -0.1, "H86": 0.08}, "gap_eV": {"r²SCAN+rVV10": 2.07, "HSE06-D3(BJ)": 2.51}, "dipole_e_Å": -0.21}, {"state": "the saddle", "is": "a saddle", "energy_eV": 1.23, "lengths_Å": {"Si49–Cl85": 2.59, "H73–H86": 0.87, "Cl85–H86": 1.78, "Si49–H73": 1.76}, "angles_deg": {"H86–Cl85–Si49": 47, "H73–Si49–Cl85": 71, "Cl85–H86–H73": 159, "Si49–H73–H86": 84}, "imaginary_wavenumber_per_cm": 681, "stiff_vibrations_per_cm": [1325, 2184, 2186, 2588], "bonded_neighbours_Å": {"Si49": "H73 1.76, H86 1.88, Si58 2.34, Si56 2.34, Si46 2.40, Cl85 2.59", "H73": "H86 0.87, Si49 1.76", "Cl85": "Si49 2.59", "H86": "H73 0.87, Si49 1.88"}, "hirshfeld_charges_e": {"Si49": 0.14, "H73": -0.02, "Cl85": -0.21, "H86": 0.03}, "gap_eV": {"r²SCAN+rVV10": 1.99, "HSE06-D3(BJ)": 2.42}, "dipole_e_Å": -0.38}, {"state": "the path's end", "is": "a minimum", "energy_eV": -0.06, "lengths_Å": {"Si49–Cl85": 2.11, "H73–H86": 0.74, "Cl85–H86": 2.33, "Si49–H73": 2.92}, "stiff_vibrations_per_cm": [2157, 2159, 4296], "bonded_neighbours_Å": {"Si49": "Cl85 2.11, Si56 2.33, Si58 2.33, Si46 2.41", "H73": "H86 0.74", "Cl85": "Si49 2.11", "H86": "H73 0.74"}, "hirshfeld_charges_e": {"Si49": 0.11, "H73": -0.05, "Cl85": -0.08, "H86": -0.02}, "gap_eV": {"r²SCAN+rVV10": 2.09, "HSE06-D3(BJ)": 2.52}, "dipole_e_Å": -0.13}, {"state": "the surface after the step", "is": "a minimum", "lengths_Å": {"Si49–Cl85": 2.09}, "stiff_vibrations_per_cm": [2151, 2153], "bonded_neighbours_Å": {"Si49": "Cl85 2.09, Si56 2.34, Si58 2.34, Si46 2.35", "Cl85": "Si49 2.09"}, "hirshfeld_charges_e": {"Si49": 0.1, "Cl85": -0.09}, "gap_eV": {"r²SCAN+rVV10": 2.08, "HSE06-D3(BJ)": 2.52}, "band_edges_from_the_vacuum_eV": {"r²SCAN+rVV10": {"highest_filled": -5.47, "lowest_empty": -3.39}, "HSE06-D3(BJ)": {"highest_filled": -5.71, "lowest_empty": -3.2}}, "dipole_e_Å": -0.11}, {"state": "the leaving gas", "is": "a molecule of H₂", "lengths_Å": {"H73–H86": 0.74}, "stiff_vibrations_per_cm": [4376], "bonded_neighbours_Å": {"H73": "H86 0.74", "H86": "H73 0.74"}, "hirshfeld_charges_e": {"H73": 0.0, "H86": 0.0}, "homo_lumo_gap_eV": {"r²SCAN+rVV10": 10.86, "HSE06-D3(BJ)": 11.46}}]}, "structures": {"about": "Positions in Å of the reacting groups and the atoms that hold them, with the vacuum along +z. The minima and saddles are r²SCAN+rVV10's. The slab is periodic in its plane, so two bonded atoms may be printed a cell apart.", "the path's start": "Si46 5.77 2.71 12.95; Si49 5.77 4.10 14.85; Si56 3.84 5.43 14.87; Si58 7.69 5.43 14.87; H73 5.77 3.21 16.06; Cl85 5.73 4.99 18.73; H86 5.75 4.22 17.71", "the saddle": "Si46 5.76 2.77 12.97; Si49 5.77 4.17 14.91; Si56 3.80 5.44 14.89; Si58 7.73 5.44 14.89; H73 5.84 2.56 15.61; Cl85 5.73 4.37 17.49; H86 5.81 2.99 16.37", "the path's end": "Si46 5.77 2.73 13.10; Si49 5.77 4.31 14.92; Si56 3.79 5.54 14.83; Si58 7.74 5.54 14.83; H73 5.77 1.41 15.30; Cl85 5.77 3.72 16.95; H86 5.75 1.58 16.03"}, "run_times": ["search for the step's paths with the learned potential PET-MAD and D3(BJ) (86 atoms): 1,023 s on 16 vCPUs (AMD EPYC).", "starts for a second search with the learned potential PET-MAD and D3(BJ) (86 atoms): 319 s on 8 vCPUs (AMD EPYC).", "searches for saddles and their ends with a learned potential, and not DFT (86 atoms): 37 s on one shared H100.", "single points on a second search's paths with the learned potential PET-MAD and D3(BJ) (86 atoms): 31 s on 4 vCPUs (AMD EPYC).", "search for the lowest product with the learned potential PET-MAD and D3(BJ) (86 atoms): 119 s on 16 vCPUs (AMD EPYC).", "first guesses at the step's saddles with the learned potential PET-MAD and D3(BJ) (86 atoms): 295 s on 16 vCPUs (AMD EPYC).", "relaxations with a learned potential, and not DFT (84 atoms): 13 s on one shared H100.", "checks of the proposed structures with the learned potential PET-MAD and D3(BJ) (86 atoms): 29 s on 8 vCPUs (AMD EPYC).", "single points of a molecule or a capped cluster in HSE06-D3(BJ), ωB97M-V, r²SCAN+rVV10, in a triple-zeta basis, in PySCF, 7 runs (2 to 16 atoms): 6 to 107 s each on 8 vCPUs (AMD EPYC, Intel Xeon).", "CCSD(T) of a molecule or a capped cluster in a triple-zeta basis, with MP2 in a quadruple-zeta one, in PySCF, 7 runs (2 to 16 atoms): 4 to 161 s each on 8 vCPUs (AMD EPYC, Intel Xeon)."]}